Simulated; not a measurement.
{"material": "Cu2GeSe3", "space_group": "Imm2 (44)", "method": "Plane-wave PAW DFT in our DFT code, on a perfect, fully ordered crystal, which may really be disordered, or stable only at another pressure or temperature. The main method, r²SCAN, relaxed it at 0 K within its space group, and searched its primitive cell for a lower electronic or magnetic state. Its Fermi surface is in r²SCAN, PBEsol, LAK (the meta-GGA of Lebeda, Aschebrock and Kümmel), HSE06 and r²SCAN with spin–orbit coupling, all from that structure and any moments, with no further search. Spin–orbit coupling is left out unless it's named. The interpolated bands were cut into sheets at a row of energies, for a thermal mean at 295 K, and Chambers's formula was summed over the electrons' semiclassical orbits on them, without magnetic breakdown. Except in any section on phonons, the scattering isn't calculated. Every state is assumed to have either the same mean free path λ or the same relaxation time, whose size then cancels from the weak-field Hall coefficient.", "definitions": "The Hall tensor R is that of E = (R B) × J, and is negative for electrons. Its mean is a third of its trace. The Hall density is 1/|eR|, from that mean, and counts the carriers only for a single round pocket. ρλ is the resistivity times an equal path, and its mean is that of the mean conductivity. The Hall mobility is the size of the mean R over the mean resistivity, so in an anisotropic metal it mixes directions. It's left out where the anisotropy is extreme, or puts it above the mobility for every choice of axes. The ballistic conductance is per area of the named plane. x lies along a, y in the plane of a and b, and z at right angles to both.", "tests": "Our tests, as shares of a Hall tensor's largest component (or of 0.5e-10 m³/C, if that is more), for assumed scattering: in the main method, finer meshes and sheets moved about 4,000 metals' tensors at 0 K by a median 0.3%, about one in 100 by over 10%, and the worst by 56%. Our own sum over the triangles stands in for the orbits where the usual sheets failed, where ρλ differs over tenfold between directions, or where the tensors at 0 and 295 K lie very far apart. In PBEsol, VASP with BoltzTraP2 repeated 131 cells of up to 8 atoms within a median 2.5% for equal paths and 5% for equal times, though a tenth were over about 20% off, and the worst 73%. The finer settings moved the mean transverse magnetoresistance at 100 T nm by a median 0.3% of itself and up to 20%, where it's over 0.001%. HSE06's k-mesh is twice as coarse as the others', and neither it nor the phonons' meshes were tested.", "lab_check": "Our Hall coefficients missed their lab check, which was fixed beforehand for equal paths. In 15 nonmagnetic compounds at room temperature, two of them silicides and none an aluminide, the main method's differed from the measured ones by a median 59%, with one sign wrong, and 5 of 14 elements' signs were wrong too. For equal times the compounds' differed by 57%, with no sign wrong. With the phonons' own scattering they differed by 39%, with no sign wrong, in the 14 that gave a value. Most of the measurements are of films or were read off figures, and three doubtful ones were left out. Other studies of three of our worst misses, which we looked for only afterwards, differ from those used by up to tenfold and lie nearer to ours, so these figures may overstate our errors up to twofold.", "series": ["Crystals in Imm2 with 2 Cu, 1 Ge and 1+2 X in the primitive cell: Hall coefficients"], "doubts": ["Some of these results are doubtful; see the notes after them."], "with_the_phonons'_scattering": "Its phonons weren't calculated, so its stability is unchecked too.", "Hall_coefficient_at_295_K_for_assumed_scattering_1e-10_m3_C": {"r²SCAN": {"equal_mean_free_paths": {"field along a": -93.8, "field along b": 56.0, "field along c": -88.7, "mean": -42.2}, "equal_relaxation_times": {"field along a": -123.0, "field along b": -24.0, "field along c": -136.0, "mean": -94.4}}, "PBEsol": {"equal_mean_free_paths": {"field along a": -43.3, "field along b": 26.4, "field along c": -44.4, "mean": -20.4}, "equal_relaxation_times": {"field along a": -65.8, "field along b": -31.1, "field along c": -103.0, "mean": -66.7}}, "LAK": {"equal_mean_free_paths": {"field along a": -173.0, "field along b": 104.0, "field along c": -147.0, "mean": -71.8}, "equal_relaxation_times": {"field along a": -228.0, "field along b": -44.3, "field along c": -219.0, "mean": -164.0}}, "r²SCAN with spin–orbit coupling": {"equal_mean_free_paths": {"field along a": -95.5, "field along b": 55.2, "field along c": -85.5, "mean": -41.9}, "equal_relaxation_times": {"field along a": -128.0, "field along b": -39.6, "field along c": -148.0, "mean": -105.0}}}, "no_result": {"HSE06": "It has a gap, or at least no Fermi surface that could be resolved at 0 K."}, "its_mean_for_equal_paths": {"sign": "All 4 methods with a value have it negative, though they share that assumption.", "range_across_methods_1e-10_m3_C": 51.4, "as_percent_of_their_mean_size": 120.0}, "from_that_mean": {"r²SCAN": {"sign": "as of electrons", "Hall_density_1e22_per_cm3": 0.148, "Hall_density_per_atom": 0.0319, "Hall_mobility_for_each_nm_of_path_cm2_V_s": 3.57}, "PBEsol": {"sign": "as of electrons", "Hall_density_1e22_per_cm3": 0.306, "Hall_density_per_atom": 0.0659, "Hall_mobility_for_each_nm_of_path_cm2_V_s": 2.1}, "LAK": {"sign": "as of electrons", "Hall_density_1e22_per_cm3": 0.0869, "Hall_density_per_atom": 0.0187, "Hall_mobility_for_each_nm_of_path_cm2_V_s": 4.22}, "r²SCAN with spin–orbit coupling": {"sign": "as of electrons", "Hall_density_1e22_per_cm3": 0.149, "Hall_density_per_atom": 0.0321, "Hall_mobility_for_each_nm_of_path_cm2_V_s": 3.32}}, "by_band_in_r²SCAN_for_equal_paths": {"about": "The bands near the Fermi level, upwards in energy, but for those with next to no part. Two that a screw axis sticks together on a face of the zone count as one.", "bands": [{"percent_of_the_conductivity": 0.0, "part_of_the_mean_Hall_coefficient_1e-10_m3_C": 0.185}, {"percent_of_the_conductivity": 52.5, "part_of_the_mean_Hall_coefficient_1e-10_m3_C": 36.8}, {"percent_of_the_conductivity": 47.5, "part_of_the_mean_Hall_coefficient_1e-10_m3_C": -79.2}]}, "magnetoresistance": {"about": "The rise of the resistivity in a field, in % and to no finer than 0.001, for equal paths. It depends only on the field times the path. A mean is over fields and currents along x, y and z. These values have no lab check.", "transverse_mean": {"r²SCAN": {"100 T nm": 2.4, "1000 T nm": 89.0}, "PBEsol": {"100 T nm": 3.1, "1000 T nm": 89.0}, "LAK": {"100 T nm": 2.5, "1000 T nm": 110.0}, "r²SCAN with spin–orbit coupling": {"100 T nm": 2.3, "1000 T nm": 93.0}}, "longitudinal_mean": {"r²SCAN": {"100 T nm": 0.75, "1000 T nm": 10.0}, "PBEsol": {"100 T nm": 1.4, "1000 T nm": 17.0}, "LAK": {"100 T nm": 0.42, "1000 T nm": 6.8}, "r²SCAN with spin–orbit coupling": {"100 T nm": 0.64, "1000 T nm": 9.8}}, "in_r²SCAN_at_100_T_nm": {"field along x": {"current along x": 0.28, "current along y": 1.2, "current along z": 0.65}, "field along y": {"current along x": 4.5, "current along y": 1.4, "current along z": 5.0}, "field along z": {"current along x": 1.0, "current along y": 1.8, "current along z": 0.61}}}, "Fermi_surface": {"r²SCAN": {"rho_lambda_1e-16_ohm_m2": {"along a": 65.0, "along b": 279.0, "along c": 156.0, "mean": 118.0}, "mean_speed_1e5_m_s": 3.38, "ballistic_conductance_1e15_S_m2": {"(001)": 0.0521, "(100)": 0.0909, "(010)": 0.0314, "(110)": 0.0873, "(101)": 0.0813, "(011)": 0.0497, "(111)": 0.0793}}, "PBEsol": {"rho_lambda_1e-16_ohm_m2": {"along a": 60.6, "along b": 199.0, "along c": 108.0, "mean": 97.5}, "mean_speed_1e5_m_s": 3.38, "ballistic_conductance_1e15_S_m2": {"(001)": 0.07, "(100)": 0.101, "(010)": 0.0442, "(110)": 0.0975, "(101)": 0.0948, "(011)": 0.0665, "(111)": 0.0926}}, "LAK": {"rho_lambda_1e-16_ohm_m2": {"along a": 92.1, "along b": 400.0, "along c": 234.0, "mean": 170.0}, "mean_speed_1e5_m_s": 3.17, "ballistic_conductance_1e15_S_m2": {"(001)": 0.0351, "(100)": 0.0641, "(010)": 0.0217, "(110)": 0.0615, "(101)": 0.0567, "(011)": 0.0338, "(111)": 0.0552}}, "r²SCAN with spin–orbit coupling": {"rho_lambda_1e-16_ohm_m2": {"along a": 73.6, "along b": 279.0, "along c": 152.0, "mean": 126.0}, "mean_speed_1e5_m_s": 3.27, "ballistic_conductance_1e15_S_m2": {"(001)": 0.0509, "(100)": 0.0814, "(010)": 0.0314, "(110)": 0.0783, "(101)": 0.0748, "(011)": 0.0486, "(111)": 0.073}}}, "at_0_K": {"Hall_coefficient_1e-10_m3_C": {"r²SCAN": {"equal_mean_free_paths": {"field along a": -106.0, "field along b": 62.4, "field along c": -90.7, "mean": -44.8}, "equal_relaxation_times": {"field along a": -135.0, "field along b": -22.2, "field along c": -143.0, "mean": -99.9}}, "PBEsol": {"equal_mean_free_paths": {"field along a": -56.2, "field along b": 27.4, "field along c": -45.2, "mean": -24.7}, "equal_relaxation_times": {"field along a": -72.1, "field along b": -33.3, "field along c": -108.0, "mean": -71.0}}, "LAK": {"equal_mean_free_paths": {"field along a": -202.0, "field along b": 147.0, "field along c": -149.0, "mean": -68.3}, "equal_relaxation_times": {"field along a": -261.0, "field along b": -31.8, "field along c": -231.0, "mean": -175.0}}, "HSE06": "It has a gap, or at least no Fermi surface that could be resolved at 0 K.", "r²SCAN with spin–orbit coupling": {"equal_mean_free_paths": {"field along a": -104.0, "field along b": 68.4, "field along c": -90.3, "mean": -41.8}, "equal_relaxation_times": {"field along a": -137.0, "field along b": -35.1, "field along c": -155.0, "mean": -109.0}}}, "largest_change_of_a_component_with_finer_meshes_and_sheets_in_r²SCAN": {"equal_mean_free_paths": {"1e-10_m3_C": 0.25, "percent_of_the_largest_component": 0.2}, "equal_relaxation_times": {"1e-10_m3_C": 0.31, "percent_of_the_largest_component": 0.2}}}, "copper_calculated_likewise": {"Hall_coefficient_at_295_K_1e-10_m3_C": {"with_the_phonons'_scattering": {"r²SCAN": -0.399, "PBEsol": -0.389, "RPBE": -0.477}, "equal_mean_free_paths": {"r²SCAN": -0.357, "PBEsol": -0.358, "LAK": -0.35, "HSE06": -0.375}, "equal_relaxation_times": {"r²SCAN": -0.452, "PBEsol": -0.453, "LAK": -0.444, "HSE06": -0.472}}, "transverse_magnetoresistance_at_100_T_nm_percent": {"r²SCAN": 0.027, "PBEsol": 0.027, "LAK": 0.027, "HSE06": 0.028}}, "structure_in_r²SCAN": {"conventional_cell": {"lengths_A": [3.9872, 11.7251, 5.5366], "angles_deg": [90.0, 90.0, 90.0]}, "primitive_vectors_A": [[-1.9936, 5.8626, 2.7683], [1.9936, -5.8626, 2.7683], [1.9936, 5.8626, -2.7683]], "fractional_sites": [["Cu", 0.3326, 0.9998, 0.3328], ["Cu", 0.667, 0.9998, 0.6672], ["Ge", 0.0292, 0.0292, 0.0], ["Se", 0.755, 0.255, 0.5], ["Se", 0.4329, 0.263, 0.17], ["Se", 0.093, 0.263, 0.83]]}, "notes_on_the_results": {"doubts": ["In LAK its Fermi surface is small, so a slight shift of its bands or slight doping could change these values greatly.", "It has a gap, or nearly one, in HSE06, so it may be no metal. A hybrid's coarse mesh can open a false gap.", "For a field along at least one axis, the Hall coefficient's sign depends on the scattering.", "In r²SCAN its ρλ differs 4.3-fold between directions, so a polycrystal's Hall coefficient can lie far from this mean."]}, "run_times": ["relaxation of the crystal in our DFT code, with no result as it ran out of memory: 687 s on 32 vCPUs (Intel Xeon).", "r²SCAN relaxation of the crystal, with a search for lower electronic states, in our DFT code (6 atoms): 88 s on one H100.", "r²SCAN Fermi sheets at 295 K, with their orbits in a magnetic field, in our DFT code (6 atoms): 131 s on 16 vCPUs (Intel Xeon).", "r²SCAN Fermi sheets at 0 K, with their orbits in a magnetic field, in our DFT code, 2 runs (6 atoms): 54 to 142 s each on 16 vCPUs (Intel Xeon).", "PBEsol Fermi sheets at 295 K, with their orbits in a magnetic field, in our DFT code (6 atoms): 139 s on 16 vCPUs (Intel Xeon).", "PBEsol Fermi sheets at 0 K, with their orbits in a magnetic field, in our DFT code (6 atoms): 42 s on 16 vCPUs (Intel Xeon).", "LAK Fermi sheets at 295 K, with their orbits in a magnetic field, in our DFT code (6 atoms): 168 s on 16 vCPUs (Intel Xeon).", "LAK Fermi sheets at 0 K, with their orbits in a magnetic field, in our DFT code (6 atoms): 84 s on 16 vCPUs (Intel Xeon).", "HSE06 Fermi sheets at 295 K, with their orbits in a magnetic field, in our DFT code (6 atoms): 261 s on 16 vCPUs (AMD EPYC).", "HSE06 Fermi sheets at 0 K, with their orbits in a magnetic field, in our DFT code (6 atoms): 250 s on 16 vCPUs (AMD EPYC).", "r²SCAN with spin–orbit coupling Fermi sheets at 295 K, with their orbits in a magnetic field, in our DFT code (6 atoms): 299 s on 16 vCPUs (Intel Xeon).", "r²SCAN with spin–orbit coupling Fermi sheets at 0 K, with their orbits in a magnetic field, in our DFT code (6 atoms): 297 s on 16 vCPUs (Intel Xeon)."]}